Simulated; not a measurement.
{"material": "Ge/MgS on GaAs(110)", "family": "junctions between semiconductors of different families", "design": {"substrate": "GaAs", "face": "110", "first": "Ge", "second": "MgS"}, "junction": "Ge/MgS on GaAs(110)", "substrate": "GaAs", "face": "110", "method": "VASP. Each layer is strained to the substrate's lattice and relaxed in r²SCAN+rVV10. Its band edges are HSE06's, plus the shift that spin–orbit coupling gives the valence edge in r²SCAN. A superlattice of the two, relaxed in r²SCAN, lines them up. An alloy's conduction edge is the centre of its lowest unfolded valley.", "check_against_measurements": {"summary": "Against 14 measured junctions between families, the barrier for holes missed by 0.38 eV on average and by up to 0.75. Ten have germanium or its tin alloy as one side, six of them from one laboratory, and all ten steps came out too large in size. Only two join a III–V to a II–VI, and both came out about 0.2 eV too small. The other two, with silicon and copper chloride, came out 0.6 eV too small, and silicon-rich layers were left out of these rules after that was seen. Ten were measured on (001), where the offset depends on the interface's make-up, and all were calculated on (110). Barriers for electrons missed by 0.34 on average, their changes were no better than predicting none, and the gaps weren't scored.", "properties": {"barrier for holes": {"bar": "missed, with values 0.38 eV off on average against a bar of 0.34, though its error in a change is 0.17 where predicting no change has 0.49", "least_change_taken_as_resolved": "0.65 eV"}}, "failed": {"barrier for electrons": "an error in a change of 0.34 eV, against a bar of 0.17 and 0.33 for predicting no change"}}, "limits": "The atoms are at rest and the interfaces abrupt. Each layer is taken as coherent and uniform, whether or not it could be grown so. This method's gaps are mostly too small, by up to about 0.3 eV in cubic III–V compounds, 0.5 in cubic II–VI ones and 0.9 in ZnO, so it can close a narrow gap that is really open. Real interfaces between families mix and dope each other, which is left out.", "definition": "A barrier is the step in energy that a carrier meets in passing from the first layer into the second, as the mean of the superlattice's two interfaces. For electrons it is the second layer's conduction edge less the first's, and for holes the first layer's valence edge less the second's.", "barriers_eV": {"HSE06": {"electrons": 0.505, "holes": 3.243}, "HSE06 with spin–orbit coupling": {"electrons": 0.505, "holes": 3.316}}, "alignment_as_calculated": "of type I, with both carriers in the first layer, though its smaller barrier is near enough to zero for the method's error to change the type", "first_layer": {"material": "Ge", "cell": "four atoms", "unstrained_a_by_Vegards_law_A": 5.65, "mean_strain_in_plane_percent": 0.02, "strain_along_growth_axis_percent": 0.04, "mean_tensile_stress_in_plane_GPa": -0.0, "mean_bond_lengths_A": {"Ge–Ge": 2.447}, "band_gap_eV": {"HSE06": 0.806, "HSE06 with spin–orbit coupling": 0.711}, "HSE06_valleys_above_conduction_edge_eV": {"L": [0.0, 0.0, -0.0, -0.0], "Γ": [0.08], "Δ": [0.24, 0.24, 0.24], "X": [0.44, 0.44, 0.44]}, "r2SCAN_splitting_of_top_two_valence_bands_eV": 0.002, "structure_before_relaxing": {"cell_A": [[3.996, 0.0, 0.0], [0.0, 5.651, 0.0], [0.0, 0.0, 3.995]], "symbols": ["Ge", "Ge", "Ge", "Ge"], "positions_A": [[0.0, 0.0, 0.999], [0.0, 1.413, 2.996], [1.998, 2.826, 2.996], [1.998, 4.238, 0.999]]}, "structure_after_relaxing": {"cell_A": [[3.996, 0.0, 0.0], [0.0, 5.651, 0.0], [0.0, 0.0, 3.997]], "symbols": ["Ge", "Ge", "Ge", "Ge"], "positions_A": [[0.0, 0.0, 0.999], [-0.0, 1.413, 2.998], [1.998, 2.826, 2.998], [1.998, 4.238, 0.999]]}}, "second_layer": {"material": "MgS", "cell": "four atoms", "unstrained_a_by_Vegards_law_A": 5.647, "mean_strain_in_plane_percent": 0.07, "strain_along_growth_axis_percent": -0.15, "mean_tensile_stress_in_plane_GPa": -0.1, "mean_bond_lengths_A": {"Mg–S": 2.445}, "band_gap_eV": {"HSE06": 4.554, "HSE06 with spin–orbit coupling": 4.532}, "HSE06_valleys_above_conduction_edge_eV": {"Γ": [0.0], "X": [0.29, 0.29, 0.29], "Δ": [0.49, 0.49, 0.5], "L": [1.71, 1.71, 1.72, 1.72]}, "r2SCAN_splitting_of_top_two_valence_bands_eV": 0.009, "structure_before_relaxing": {"cell_A": [[3.996, 0.0, 0.0], [0.0, 5.651, 0.0], [0.0, 0.0, 3.991]], "symbols": ["Mg", "S", "Mg", "S"], "positions_A": [[0.0, 0.0, 0.998], [0.0, 1.413, 2.994], [1.998, 2.826, 2.994], [1.998, 4.238, 0.998]]}, "structure_after_relaxing": {"cell_A": [[3.996, 0.0, 0.0], [0.0, 5.651, 0.0], [0.0, 0.0, 3.987]], "symbols": ["Mg", "S", "Mg", "S"], "positions_A": [[-0.0, -0.001, 0.997], [0.0, 1.414, 2.99], [1.998, 2.824, 2.99], [1.998, 4.239, 0.997]]}}, "superlattice_before_relaxing": {"cell_A": [[3.996, 0.0, 0.0], [0.0, 5.651, 0.0], [0.0, 0.0, 31.935]], "symbols": ["Ge", "Ge", "Ge", "Ge", "Ge", "Ge", "Ge", "Ge", "Ge", "Ge", "Ge", "Ge", "Ge", "Ge", "Ge", "Ge", "Mg", "S", "Mg", "S", "Mg", "S", "Mg", "S", "Mg", "S", "Mg", "S", "Mg", "S", "Mg", "S"], "positions_A": [[0.0, 0.0, 0.999], [0.0, 1.413, 2.998], [1.998, 2.826, 2.998], [1.998, 4.238, 0.999], [0.0, 0.0, 4.996], [0.0, 1.413, 6.994], [1.998, 2.826, 6.994], [1.998, 4.238, 4.996], [0.0, 0.0, 8.993], [0.0, 1.413, 10.991], [1.998, 2.826, 10.991], [1.998, 4.238, 8.993], [0.0, 0.0, 12.99], [0.0, 1.413, 14.988], [1.998, 2.826, 14.988], [1.998, 4.238, 12.99], [0.0, 5.65, 16.984], [0.0, 1.414, 18.978], [1.998, 2.824, 18.978], [1.998, 4.239, 16.984], [0.0, 5.65, 20.971], [0.0, 1.414, 22.965], [1.998, 2.824, 22.965], [1.998, 4.239, 20.971], [0.0, 5.65, 24.958], [0.0, 1.414, 26.952], [1.998, 2.824, 26.952], [1.998, 4.239, 24.958], [0.0, 5.65, 28.945], [0.0, 1.414, 30.939], [1.998, 2.824, 30.939], [1.998, 4.239, 28.945]]}, "superlattice_after_relaxing": {"cell_A": [[3.996, 0.0, 0.0], [0.0, 5.651, 0.0], [0.0, 0.0, 31.935]], "symbols": ["Ge", "Ge", "Ge", "Ge", "Ge", "Ge", "Ge", "Ge", "Ge", "Ge", "Ge", "Ge", "Ge", "Ge", "Ge", "Ge", "Mg", "S", "Mg", "S", "Mg", "S", "Mg", "S", "Mg", "S", "Mg", "S", "Mg", "S", "Mg", "S"], "positions_A": [[-0.0, 0.09, 1.119], [-0.0, 1.691, 2.984], [1.998, 3.103, 3.012], [1.998, 4.349, 0.916], [-0.0, 0.246, 4.975], [-0.0, 1.661, 6.977], [1.998, 3.073, 7.015], [1.998, 4.485, 5.021], [-0.0, 0.247, 8.975], [0.0, 1.66, 10.969], [1.998, 3.072, 11.014], [1.998, 4.486, 9.012], [0.0, 0.278, 12.976], [0.0, 1.523, 15.071], [1.998, 2.916, 14.867], [1.998, 4.517, 13.004], [0.0, 5.482, 17.039], [0.0, 1.19, 19.063], [1.998, 2.575, 18.979], [1.998, 4.045, 16.993], [0.0, 5.413, 21.022], [-0.0, 1.194, 22.992], [1.998, 2.598, 22.951], [1.998, 4.011, 20.96], [0.0, 5.424, 24.971], [-0.0, 1.185, 26.961], [1.998, 2.588, 26.9], [1.998, 4.02, 24.93], [-0.0, 5.401, 28.942], [-0.0, 1.22, 30.929], [1.998, 2.657, 30.883], [1.998, 4.015, 28.859]]}, "run_times": ["r²SCAN+rVV10 relaxation of a strained layer in VASP, 2 runs (4 atoms): 64 to 121 s each on 16 vCPUs (AMD EPYC, Intel Xeon).", "r²SCAN and HSE06 levels of a strained layer in VASP, 2 runs (4 atoms): 69 to 413 s each on 16 vCPUs (AMD EPYC, Intel Xeon).", "r²SCAN levels of a strained layer, without and with spin–orbit coupling, in VASP, 2 runs (4 atoms): 45 to 46 s each on 16 vCPUs (AMD EPYC).", "r²SCAN relaxation of the superlattice in VASP (32 atoms): 1,085 s on 16 vCPUs (Intel Xeon)."]}